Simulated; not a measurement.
{"formula": "Ag4AuZn4", "space_group": "I4/mmm", "property": "electric field gradients and quadrupole couplings", "method": {"name": "r²SCAN", "program": "dft", "known_error": "These runs use's own PAW data, which differ from the ground state's."}, "notes": ["The gradients are for atoms at rest. Vzz is the tensor's principal value of largest size. A coupling is the size of eQVzz/h, for the isotope's tabulated quadrupole moment Q (Stone, IAEA, INDC(NDS)-0833, 2021).", "Spin–orbit coupling is left out, which can move the gradients at and beside Au. In our tests it moved some heavy elements' by next to nothing, and Bi's in Bi₂Se₃ by over half."], "caution": "Some of these results are doubtful; see the notes after them.", "structure": {"cell": {"a": 8.278, "c": 4.174}, "sites": [["Ag", "8h", 0.3294, 0.3294, 0], ["Au", "2a", 0, 0, 0], ["Zn", "8i", 0.3376, 0, 0]], "relaxed_in": "r²SCAN", "starting_structure": "a calculated one from the Alexandria database"}, "values": {"sites": {"Ag": {"Vzz_1e21_V_per_m2": 3.29, "asymmetry": 0.12}, "Au": {"Vzz_1e21_V_per_m2": -7.66, "asymmetry": 0.0, "Vzz_axis": "along c", "isotope": "197Au", "quadrupole_coupling_size_MHz": 101, "highest_NQR_line_MHz": 50.6}, "Zn": {"Vzz_1e21_V_per_m2": 0.47, "asymmetry": 0.24, "isotope": "67Zn", "quadrupole_coupling_size_MHz": 1.38, "highest_NQR_line_MHz": 0.41}}}, "ground_state": {"method": "r²SCAN", "program": "dft", "energy_above_hull_meV_per_atom": 49, "magnetic_order": "none"}, "notes_on_the_results": {"notes": ["At Au, a coarser mesh of k-points changes the gradient by 7%.", "By Löwdin's projections in the DFT code, Au's d orbitals hold 9.80 electrons, and dxy + dx²−y² − (dxz + dyz)/2 − dz² is −0.01, with z along the axis of Vzz. These counts move charge from anions to cations, so they compare only between sites with like neighbours, and to about 0.03 electron. A positive imbalance makes Vzz more positive, but uneven p orbitals, which aren't counted, often outweigh it.", "The gradient at Au is less sure than the known error says. Those of linear gold(I) were 11 to 38% too small, and those of square-planar gold(III) up to 1.9 mm/s off, most of all where the measured one is near zero.", "At Ag and Zn, a coarser mesh of k-points may change the gradient by up to a quarter, or by 0.04 × 10²¹ V/m² where it is small.", "The remaining notes are on the crystal's structure and ground state.", "Another structure of this formula, one from Alexandria in space group I4/mmm too but with its atoms arranged differently, lies 22 meV per atom below the crystal."]}, "run_times": {"this_property": ["r²SCAN single point with electric field gradients (9 atoms, 2,880 k-points): 56 s on 4 vCPUs (Intel Xeon).", "r²SCAN single point with electric field gradients on a coarser k-mesh as a check (9 atoms, 1,296 k-points): 39 s on 4 vCPUs (Intel Xeon).", "r²SCAN single point (9 atoms, 648 k-points): 49 s on 4 vCPUs (Intel Xeon).", "Together these used 9.6 vCPU-minutes."]}}